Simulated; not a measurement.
{"material": "amorphous Sn₀.₈Hf₀.₂O₂ on 4H-SiC", "family": "amorphous insulators on GaN and silicon carbide", "design": {"channel": "4H-SiC", "host": "Sn", "guest": "Hf", "share": 0.2, "nitrogen": 0}, "what": "one periodic stack of amorphous Sn₀.₈Hf₀.₂O₂ and 4H-SiC(0001), with two interfaces", "formula": "Hf7Sn28C120H24O82Si120", "method": "Quenched from the melt with the learned potential PET-MAD, and partly relaxed in r²SCAN with the channel's inner planes held. The barriers use this stack's line-up, HSE06 edges for the channel, and dielectric-dependent PBE0 edges for the vibrating glass. The channel is two mirrored halves, whose backs are capped with hydrogen and face each other across a gap.", "check_against_measurements": {"summary": "Barriers for holes were compared with 18 photoemission values from three groups, mostly of simple oxides on GaN. A change of insulator within one group's values was 0.63 eV off, against 1.03 eV for predicting no change, but among the metal oxides alone it was hardly better than predicting no change. Barriers for electrons failed the same check (1.6 eV off, no better than no change), and oxynitrides, the interface's own dipole and the other properties are unchecked.", "properties": {"barrier for holes": {"bar": "missed, with an error in a change of 0.63 eV, where 0.5 was allowed and predicting no change gives 1.03", "least_change_taken_as_resolved": "0.65 eV"}}, "failed": {"barrier for electrons": "an error in a change of 1.63 eV, against a bar of 0.50 and 1.60 for predicting no change"}}, "known_limit": "Against 12 measured cases on GaN and SiC, ten of this method's conduction edges were within about 0.8 eV, as often high as low. MgO's was about 3 eV too low, and that of an oxide of Al and Ti 1.5 eV too high. So a change in the barrier for electrons between insulators was no better than predicting none.", "caveats": ["By our own rule, a cell is partly crystallised if its cations' strongest Bragg peak is over half a perfect crystal's. Glassy ones have 0.15 to 0.4 of it, and some lie between.", "The hybrid's gaps of these glasses can miss those of real films by about 2 eV either way. Silica's is 9.9 eV against a measured 8.9 (Afanas'ev and Stesmans, 2000), and MgO's barriers on GaN are 2.3 eV for holes and 0.1 for electrons, against a measured 1.2 and 2.8 (Supardan and colleagues, 2019)."], "quench_ps": 13.8, "partly_crystallised": false, "strongest_bragg_peak_of_the_cations": 0.23, "barriers_ev": {"electrons": -1.771, "holes": 2.236}, "r2scan_gap_at_one_k_point_ev": 1.008, "largest_force_left_ev_angstrom": 0.05, "structure_from_learned_potential": {"lattice_angstrom": [[9.228, 5.328, 0.0], [-9.228, 5.328, 0.0], [0.0, 0.0, 45.686]], "sites_fractional": [["Si", 0.0008, 0.5051, 0.5998], ["Si", 0.1687, 0.8384, 0.6013], ["Si", 0.001, 0.0014, 0.6012], ["Si", 0.1666, 0.3389, 0.6023], ["Si", 0.3381, 0.6716, 0.6015], ["Si", 0.3329, 0.1715, 0.6002], ["Si", 0.4987, 0.5019, 0.6003], ["Si", 0.6698, 0.8375, 0.5983], ["Si", 0.5016, 0.9994, 0.5981], ["Si", 0.6621, 0.3337, 0.5989], ["Si", 0.8327, 0.6667, 0.5997], ["Si", 0.8332, 0.1747, 0.601], ["C", 0.1706, 0.6722, 0.5872], ["C", 0.3351, 0.0044, 0.5866], ["C", 0.1651, 0.17, 0.5872], ["C", 0.3321, 0.5027, 0.5868], ["C", 0.5018, 0.8338, 0.5852], ["C", 0.4972, 0.3359, 0.5854], ["C", 0.6664, 0.6684, 0.586], ["C", 0.8365, 0.0064, 0.587], ["C", 0.6666, 0.1684, 0.5854], ["C", 0.8319, 0.5008, 0.586], ["C", 0.0007, 0.8353, 0.5864], ["C", 0.0012, 0.3368, 0.5867], ["Si", 0.1676, 0.6678, 0.5455], ["Si", 0.3334, 0.0009, 0.5451], ["Si", 0.1661, 0.1674, 0.5455], ["Si", 0.3325, 0.5002, 0.5455], ["Si", 0.4999, 0.8327, 0.5444], ["Si", 0.4991, 0.3336, 0.5447], ["Si", 0.6663, 0.6666, 0.5448], ["Si", 0.8344, 0.0017, 0.5452], ["Si", 0.6669, 0.167, 0.5446], ["Si", 0.8331, 0.5002, 0.5449], ["Si", 0.0003, 0.8337, 0.5452], ["Si", 0.0005, 0.3336, 0.5453], ["C", 0.1667, 0.5, 0.5311], ["C", 0.3333, 0.8333, 0.5311], ["C", 0.1667, 1.0, 0.5311], ["C", 0.3333, 0.3333, 0.5311], ["C", 0.5, 0.6667, 0.5311], ["C", 0.5, 0.1667, 0.5311], ["C", 0.6667, 0.5, 0.5311], ["C", 0.8333, 0.8333, 0.5311], ["C", 0.6667, 1.0, 0.5311], ["C", 0.8333, 0.3333, 0.5311], ["C", 0.0, 0.6667, 0.5311], ["C", 0.0, 0.1667, 0.5311], ["Si", 0.1667, 0.5, 0.4896], ["Si", 0.3333, 0.8333, 0.4896], ["Si", 0.1667, 1.0, 0.4896], ["Si", 0.3333, 0.3333, 0.4896], ["Si", 0.5, 0.6667, 0.4896], ["Si", 0.5, 0.1667, 0.4896], ["Si", 0.6667, 0.5, 0.4896], ["Si", 0.8333, 0.8333, 0.4896], ["Si", 0.6667, 1.0, 0.4896], ["Si", 0.8333, 0.3333, 0.4896], ["Si", 0.0, 0.6667, 0.4896], ["Si", 0.0, 0.1667, 0.4896], ["C", 0.1667, 0.6667, 0.4758], ["C", 0.3333, 0.0, 0.4758], ["C", 0.1667, 0.1667, 0.4758], ["C", 0.3333, 0.5, 0.4758], ["C", 0.5, 0.8333, 0.4758], ["C", 0.5, 0.3333, 0.4758], ["C", 0.6667, 0.6667, 0.4758], ["C", 0.8333, 0.0, 0.4758], ["C", 0.6667, 0.1667, 0.4758], ["C", 0.8333, 0.5, 0.4758], ["C", 0.0, 0.8333, 0.4758], ["C", 0.0, 0.3333, 0.4758], ["Si", 0.1667, 0.6667, 0.4345], ["Si", 0.3333, 0.0, 0.4345], ["Si", 0.1667, 0.1667, 0.4345], ["Si", 0.3333, 0.5, 0.4345], ["Si", 0.5, 0.8333, 0.4345], ["Si", 0.5, 0.3333, 0.4345], ["Si", 0.6667, 0.6667, 0.4345], ["Si", 0.8333, 0.0, 0.4345], ["Si", 0.6667, 0.1667, 0.4345], ["Si", 0.8333, 0.5, 0.4345], ["Si", 0.0, 0.8333, 0.4345], ["Si", 0.0, 0.3333, 0.4345], ["C", 1.0, 0.5, 0.4208], ["C", 0.1667, 0.8333, 0.4208], ["C", 0.0, 0.0, 0.4208], ["C", 0.1667, 0.3333, 0.4208], ["C", 0.3333, 0.6667, 0.4208], ["C", 0.3333, 0.1667, 0.4208], ["C", 0.5, 0.5, 0.4208], ["C", 0.6667, 0.8333, 0.4208], ["C", 0.5, 1.0, 0.4208], ["C", 0.6667, 0.3333, 0.4208], ["C", 0.8333, 0.6667, 0.4208], ["C", 0.8333, 0.1667, 0.4208], ["Si", 1.0, 0.5, 0.3794], ["Si", 0.1667, 0.8333, 0.3794], ["Si", 0.0, 0.0, 0.3794], ["Si", 0.1667, 0.3333, 0.3794], ["Si", 0.3333, 0.6667, 0.3794], ["Si", 0.3333, 0.1667, 0.3794], ["Si", 0.5, 0.5, 0.3794], ["Si", 0.6667, 0.8333, 0.3794], ["Si", 0.5, 1.0, 0.3794], ["Si", 0.6667, 0.3333, 0.3794], ["Si", 0.8333, 0.6667, 0.3794], ["Si", 0.8333, 0.1667, 0.3794], ["C", 0.1667, 0.6667, 0.3656], ["C", 0.3333, 0.0, 0.3656], ["C", 0.1667, 0.1667, 0.3656], ["C", 0.3333, 0.5, 0.3656], ["C", 0.5, 0.8333, 0.3656], ["C", 0.5, 0.3333, 0.3656], ["C", 0.6667, 0.6667, 0.3656], ["C", 0.8333, 0.0, 0.3656], ["C", 0.6667, 0.1667, 0.3656], ["C", 0.8333, 0.5, 0.3656], ["C", 0.0, 0.8333, 0.3656], ["C", 0.0, 0.3333, 0.3656], ["H", 0.1667, 0.6667, 0.3422], ["H", 0.3333, 0.0, 0.3422], ["H", 0.1667, 0.1667, 0.3422], ["H", 0.3333, 0.5, 0.3422], ["H", 0.5, 0.8333, 0.3422], ["H", 0.5, 0.3333, 0.3422], ["H", 0.6667, 0.6667, 0.3422], ["H", 0.8333, 0.0, 0.3422], ["H", 0.6667, 0.1667, 0.3422], ["H", 0.8333, 0.5, 0.3422], ["H", 0.0, 0.8333, 0.3422], ["H", 0.0, 0.3333, 0.3422], ["Si", 0.0052, 0.5003, 0.9991], ["Si", 0.1677, 0.8305, 0.0012], ["Si", 0.0041, 0.9996, 0.001], ["Si", 0.1674, 0.3307, 0.0004], ["Si", 0.3356, 0.6695, 0.9996], ["Si", 0.336, 0.1673, 0.0], ["Si", 0.5043, 0.5043, 0.9988], ["Si", 0.6688, 0.8363, 0.0012], ["Si", 0.5037, 0.0012, 0.9993], ["Si", 0.6679, 0.3331, 0.999], ["Si", 0.8319, 0.6664, 0.0014], ["Si", 0.8353, 0.169, 0.0003], ["C", 0.168, 0.6651, 0.0143], ["C", 0.3353, 0.9994, 0.0134], ["C", 0.1691, 0.1667, 0.0145], ["C", 0.3346, 0.5002, 0.0127], ["C", 0.5012, 0.8347, 0.0142], ["C", 0.5029, 0.3361, 0.0131], ["C", 0.6672, 0.6681, 0.0147], ["C", 0.8374, 0.0032, 0.0138], ["C", 0.6685, 0.1676, 0.0139], ["C", 0.8363, 0.4997, 0.0128], ["C", 0.001, 0.8321, 0.0146], ["C", 0.0021, 0.334, 0.0138], ["Si", 0.1667, 0.6661, 0.0552], ["Si", 0.3339, 0.9999, 0.0548], ["Si", 0.1672, 0.1668, 0.0553], ["Si", 0.3337, 0.5001, 0.0545], ["Si", 0.4998, 0.8336, 0.055], ["Si", 0.5007, 0.3341, 0.0545], ["Si", 0.6662, 0.6665, 0.0554], ["Si", 0.8341, 0.0008, 0.0551], ["Si", 0.6668, 0.1667, 0.0549], ["Si", 0.8339, 0.4996, 0.0546], ["Si", 0.0002, 0.8331, 0.0555], ["Si", 0.0003, 0.3336, 0.0551], ["C", 0.1667, 0.5, 0.0688], ["C", 0.3333, 0.8333, 0.0688], ["C", 0.1667, 1.0, 0.0688], ["C", 0.3333, 0.3333, 0.0688], ["C", 0.5, 0.6667, 0.0688], ["C", 0.5, 0.1667, 0.0688], ["C", 0.6667, 0.5, 0.0688], ["C", 0.8333, 0.8333, 0.0688], ["C", 0.6667, 1.0, 0.0688], ["C", 0.8333, 0.3333, 0.0688], ["C", 0.0, 0.6667, 0.0688], ["C", 0.0, 0.1667, 0.0688], ["Si", 0.1667, 0.5, 0.1102], ["Si", 0.3333, 0.8333, 0.1102], ["Si", 0.1667, 1.0, 0.1102], ["Si", 0.3333, 0.3333, 0.1102], ["Si", 0.5, 0.6667, 0.1102], ["Si", 0.5, 0.1667, 0.1102], ["Si", 0.6667, 0.5, 0.1102], ["Si", 0.8333, 0.8333, 0.1102], ["Si", 0.6667, 1.0, 0.1102], ["Si", 0.8333, 0.3333, 0.1102], ["Si", 0.0, 0.6667, 0.1102], ["Si", 0.0, 0.1667, 0.1102], ["C", 0.1667, 0.6667, 0.124], ["C", 0.3333, 0.0, 0.124], ["C", 0.1667, 0.1667, 0.124], ["C", 0.3333, 0.5, 0.124], ["C", 0.5, 0.8333, 0.124], ["C", 0.5, 0.3333, 0.124], ["C", 0.6667, 0.6667, 0.124], ["C", 0.8333, 0.0, 0.124], ["C", 0.6667, 0.1667, 0.124], ["C", 0.8333, 0.5, 0.124], ["C", 0.0, 0.8333, 0.124], ["C", 0.0, 0.3333, 0.124], ["Si", 0.1667, 0.6667, 0.1653], ["Si", 0.3333, 0.0, 0.1653], ["Si", 0.1667, 0.1667, 0.1653], ["Si", 0.3333, 0.5, 0.1653], ["Si", 0.5, 0.8333, 0.1653], ["Si", 0.5, 0.3333, 0.1653], ["Si", 0.6667, 0.6667, 0.1653], ["Si", 0.8333, 0.0, 0.1653], ["Si", 0.6667, 0.1667, 0.1653], ["Si", 0.8333, 0.5, 0.1653], ["Si", 0.0, 0.8333, 0.1653], ["Si", 0.0, 0.3333, 0.1653], ["C", 1.0, 0.5, 0.179], ["C", 0.1667, 0.8333, 0.179], ["C", 0.0, 0.0, 0.179], ["C", 0.1667, 0.3333, 0.179], ["C", 0.3333, 0.6667, 0.179], ["C", 0.3333, 0.1667, 0.179], ["C", 0.5, 0.5, 0.179], ["C", 0.6667, 0.8333, 0.179], ["C", 0.5, 1.0, 0.179], ["C", 0.6667, 0.3333, 0.179], ["C", 0.8333, 0.6667, 0.179], ["C", 0.8333, 0.1667, 0.179], ["Si", 1.0, 0.5, 0.2204], ["Si", 0.1667, 0.8333, 0.2204], ["Si", 0.0, 0.0, 0.2204], ["Si", 0.1667, 0.3333, 0.2204], ["Si", 0.3333, 0.6667, 0.2204], ["Si", 0.3333, 0.1667, 0.2204], ["Si", 0.5, 0.5, 0.2204], ["Si", 0.6667, 0.8333, 0.2204], ["Si", 0.5, 1.0, 0.2204], ["Si", 0.6667, 0.3333, 0.2204], ["Si", 0.8333, 0.6667, 0.2204], ["Si", 0.8333, 0.1667, 0.2204], ["C", 0.1667, 0.6667, 0.2343], ["C", 0.3333, 0.0, 0.2343], ["C", 0.1667, 0.1667, 0.2343], ["C", 0.3333, 0.5, 0.2343], ["C", 0.5, 0.8333, 0.2343], ["C", 0.5, 0.3333, 0.2343], ["C", 0.6667, 0.6667, 0.2343], ["C", 0.8333, 0.0, 0.2343], ["C", 0.6667, 0.1667, 0.2343], ["C", 0.8333, 0.5, 0.2343], ["C", 0.0, 0.8333, 0.2343], ["C", 0.0, 0.3333, 0.2343], ["H", 0.1667, 0.6667, 0.2577], ["H", 0.3333, 0.0, 0.2577], ["H", 0.1667, 0.1667, 0.2577], ["H", 0.3333, 0.5, 0.2577], ["H", 0.5, 0.8333, 0.2577], ["H", 0.5, 0.3333, 0.2577], ["H", 0.6667, 0.6667, 0.2577], ["H", 0.8333, 0.0, 0.2577], ["H", 0.6667, 0.1667, 0.2577], ["H", 0.8333, 0.5, 0.2577], ["H", 0.0, 0.8333, 0.2577], ["H", 0.0, 0.3333, 0.2577], ["O", 0.4036, 0.7824, 0.702], ["O", 0.8971, 0.1884, 0.7503], ["Sn", 0.5185, 0.8204, 0.6635], ["O", 0.138, 0.9787, 0.9164], ["Sn", 0.892, 0.9806, 0.8894], ["O", 0.5312, 0.3926, 0.6912], ["O", 0.8195, 0.7911, 0.9162], ["Hf", 0.0125, 0.6905, 0.712], ["O", 0.6384, 0.3199, 0.6338], ["O", 0.4156, 0.163, 0.8047], ["Sn", 0.509, 0.8885, 0.8879], ["O", 0.616, 0.0122, 0.6871], ["O", 0.986, 0.8982, 0.8657], ["O", 0.826, 0.1951, 0.6368], ["Sn", 0.5583, 0.846, 0.8193], ["O", 0.0962, 0.5517, 0.6943], ["O", 0.0996, 0.4513, 0.8034], ["O", 0.429, 0.1007, 0.6791], ["O", 0.3473, 0.349, 0.7812], ["Hf", 0.4114, 0.2382, 0.8482], ["Sn", 0.8256, 0.0198, 0.7781], ["O", 0.0196, 0.994, 0.9654], ["O", 0.5815, 0.1907, 0.7349], ["O", 0.5716, 0.1111, 0.8995], ["Sn", 0.7443, 0.2094, 0.8691], ["O", 0.1069, 0.9205, 0.7989], ["Sn", 0.193, 0.8103, 0.7765], ["O", 0.6406, 0.3127, 0.8476], ["O", 0.7032, 0.5772, 0.8036], ["Sn", 0.6322, 0.1682, 0.659], ["O", 0.4685, 0.4372, 0.8611], ["O", 0.3589, 0.6859, 0.6372], ["O", 0.3262, 0.8083, 0.8074], ["O", 0.8935, 0.4787, 0.7371], ["Sn", 0.4335, 0.9845, 0.7131], ["O", 0.1791, 0.494, 0.9149], ["O", 0.3375, 0.6812, 0.9643], ["Sn", 0.8015, 0.4547, 0.8198], ["O", 0.1579, 0.395, 0.74], ["O", 0.6813, 0.8458, 0.6347], ["Sn", 0.2279, 0.6308, 0.8324], ["O", 0.3198, 0.833, 0.9058], ["O", 0.6749, 0.8488, 0.9661], ["O", 0.4286, 0.7357, 0.8556], ["Sn", 0.6603, 0.1707, 0.9391], ["O", 0.1727, 0.6411, 0.7515], ["Hf", 0.9875, 0.3753, 0.6671], ["O", 0.5147, 0.5216, 0.9632], ["O", 0.3186, 0.1747, 0.6363], ["Sn", 0.8347, 0.8157, 0.6602], ["O", 0.5137, 0.9873, 0.6338], ["Sn", 0.8899, 0.7621, 0.7877], ["O", 0.1172, 0.6956, 0.8558], ["Sn", 0.1508, 0.8658, 0.879], ["O", 0.216, 0.8766, 0.7031], ["O", 0.7863, 0.3277, 0.6842], ["O", 0.7043, 0.9562, 0.905], ["Sn", 0.198, 0.6754, 0.9345], ["O", 0.0181, 0.7723, 0.7513], ["O", 0.837, 0.1839, 0.9639], ["Hf", 0.206, 0.1498, 0.7911], ["O", 0.4709, 0.6277, 0.7421], ["O", 0.0152, 0.1534, 0.9174], ["O", 0.798, 0.6057, 0.7018], ["Sn", 0.6319, 0.6952, 0.9383], ["O", 0.1202, 0.0917, 0.751], ["O", 0.494, 0.4989, 0.6357], ["O", 0.6602, 0.7658, 0.6861], ["O", 0.6705, 0.3295, 0.9635], ["Sn", 0.5164, 0.5396, 0.7786], ["O", 0.9953, 0.8617, 0.6877], ["Sn", 0.5779, 0.5835, 0.71], ["O", 0.8351, 0.2963, 0.9116], ["O", 0.8261, 0.6632, 0.6352], ["O", 0.9781, 0.2132, 0.6893], ["O", 0.0119, 0.1528, 0.7994], ["O", 0.904, 0.1427, 0.8632], ["O", 0.9993, 0.9894, 0.6375], ["O", 0.0249, 0.4976, 0.9628], ["Sn", 0.3511, 0.3509, 0.6632], ["O", 0.0022, 0.5063, 0.6348], ["Hf", 0.2001, 0.9965, 0.6688], ["O", 0.626, 0.0032, 0.7864], ["Hf", 0.5569, 0.1447, 0.7783], ["O", 0.3356, 0.1673, 0.9649], ["O", 0.1681, 0.3474, 0.6388], ["Sn", 0.1966, 0.1677, 0.9366], ["O", 0.2054, 0.4606, 0.8565], ["O", 0.8015, 0.8407, 0.7596], ["O", 0.3216, 0.0513, 0.8669], ["O", 0.179, 0.8602, 0.6365], ["Hf", 0.0561, 0.2799, 0.8346], ["Sn", 0.2774, 0.5877, 0.7199], ["O", 0.0399, 0.6962, 0.9136], ["O", 0.5145, 0.0092, 0.9637], ["Sn", 0.9891, 0.8125, 0.9407], ["Sn", 0.3513, 0.4842, 0.8875], ["O", 0.2138, 0.2179, 0.8353], ["O", 0.4885, 0.6721, 0.908], ["O", 0.9021, 0.3626, 0.8436], ["O", 0.7592, 0.314, 0.7869], ["O", 0.6024, 0.0105, 0.8499], ["O", 0.8228, 0.6724, 0.9657], ["O", 0.3679, 0.5124, 0.6902], ["O", 0.6198, 0.4915, 0.746], ["O", 0.9707, 0.6287, 0.8012], ["Sn", 0.9961, 0.4094, 0.7631], ["Sn", 0.6982, 0.3913, 0.7164], ["O", 0.1519, 0.3091, 0.9644], ["O", 0.3292, 0.3187, 0.9104], ["O", 0.3745, 0.9674, 0.7563], ["O", 0.2171, 0.1827, 0.6898], ["Sn", 0.0814, 0.1954, 0.7215], ["Sn", 0.0088, 0.3266, 0.9349], ["O", 0.4503, 0.6437, 0.8044], ["O", 0.7651, 0.8894, 0.8149], ["O", 0.153, 0.8094, 0.9654]]}, "structure_after_r2scan": {"lattice_angstrom": [[9.228, 5.328, 0.0], [-9.228, 5.328, 0.0], [0.0, 0.0, 45.686]], "sites_fractional": [["Si", 0.999, 0.502, 0.5999], ["Si", 0.1673, 0.8359, 0.6007], ["Si", 0.9999, 0.9992, 0.6007], ["Si", 0.1648, 0.3361, 0.6017], ["Si", 0.3364, 0.6689, 0.6011], ["Si", 0.3319, 0.1689, 0.5997], ["Si", 0.4977, 0.4994, 0.6], ["Si", 0.6683, 0.8352, 0.5979], ["Si", 0.5002, 0.9968, 0.5978], ["Si", 0.6608, 0.3312, 0.5989], ["Si", 0.8314, 0.6643, 0.5994], ["Si", 0.8316, 0.1714, 0.6003], ["C", 0.1686, 0.6693, 0.5873], ["C", 0.3342, 0.0022, 0.5865], ["C", 0.1644, 0.168, 0.5871], ["C", 0.3311, 0.5004, 0.5869], ["C", 0.5004, 0.8316, 0.5852], ["C", 0.4967, 0.334, 0.5855], ["C", 0.6653, 0.6665, 0.586], ["C", 0.8352, 0.004, 0.5869], ["C", 0.6651, 0.1661, 0.5854], ["C", 0.8308, 0.4985, 0.5861], ["C", 0.9994, 0.8331, 0.5863], ["C", 0.9998, 0.3345, 0.5866], ["Si", 0.1672, 0.6671, 0.5454], ["Si", 0.3334, 0.0007, 0.5449], ["Si", 0.1659, 0.167, 0.5453], ["Si", 0.3324, 0.4998, 0.5453], ["Si", 0.4997, 0.8323, 0.5443], ["Si", 0.499, 0.3333, 0.5446], ["Si", 0.666, 0.6661, 0.5447], ["Si", 0.8342, 0.0012, 0.545], ["Si", 0.6666, 0.1666, 0.5445], ["Si", 0.8329, 0.4997, 0.5448], ["Si", 0.0, 0.8332, 0.545], ["Si", 0.0003, 0.3332, 0.5451], ["C", 0.1667, 0.5, 0.5311], ["C", 0.3333, 0.8333, 0.5311], ["C", 0.1667, 1.0, 0.5311], ["C", 0.3333, 0.3333, 0.5311], ["C", 0.5, 0.6667, 0.5311], ["C", 0.5, 0.1667, 0.5311], ["C", 0.6667, 0.5, 0.5311], ["C", 0.8333, 0.8333, 0.5311], ["C", 0.6667, 1.0, 0.5311], ["C", 0.8333, 0.3333, 0.5311], ["C", 0.0, 0.6667, 0.5311], ["C", 0.0, 0.1667, 0.5311], ["Si", 0.1667, 0.5, 0.4896], ["Si", 0.3333, 0.8333, 0.4896], ["Si", 0.1667, 1.0, 0.4896], ["Si", 0.3333, 0.3333, 0.4896], ["Si", 0.5, 0.6667, 0.4896], ["Si", 0.5, 0.1667, 0.4896], ["Si", 0.6667, 0.5, 0.4896], ["Si", 0.8333, 0.8333, 0.4896], ["Si", 0.6667, 1.0, 0.4896], ["Si", 0.8333, 0.3333, 0.4896], ["Si", 0.0, 0.6667, 0.4896], ["Si", 0.0, 0.1667, 0.4896], ["C", 0.1667, 0.6667, 0.4758], ["C", 0.3333, 0.0, 0.4758], ["C", 0.1667, 0.1667, 0.4758], ["C", 0.3333, 0.5, 0.4758], ["C", 0.5, 0.8333, 0.4758], ["C", 0.5, 0.3333, 0.4758], ["C", 0.6667, 0.6667, 0.4758], ["C", 0.8333, 0.0, 0.4758], ["C", 0.6667, 0.1667, 0.4758], ["C", 0.8333, 0.5, 0.4758], ["C", 0.0, 0.8333, 0.4758], ["C", 0.0, 0.3333, 0.4758], ["Si", 0.1667, 0.6667, 0.4345], ["Si", 0.3333, 0.0, 0.4345], ["Si", 0.1667, 0.1667, 0.4345], ["Si", 0.3333, 0.5, 0.4345], ["Si", 0.5, 0.8333, 0.4345], ["Si", 0.5, 0.3333, 0.4345], ["Si", 0.6667, 0.6667, 0.4345], ["Si", 0.8333, 0.0, 0.4345], ["Si", 0.6667, 0.1667, 0.4345], ["Si", 0.8333, 0.5, 0.4345], ["Si", 0.0, 0.8333, 0.4345], ["Si", 0.0, 0.3333, 0.4345], ["C", 1.0, 0.5, 0.4208], ["C", 0.1667, 0.8333, 0.4208], ["C", 0.0, 0.0, 0.4208], ["C", 0.1667, 0.3333, 0.4208], ["C", 0.3333, 0.6667, 0.4208], ["C", 0.3333, 0.1667, 0.4208], ["C", 0.5, 0.5, 0.4208], ["C", 0.6667, 0.8333, 0.4208], ["C", 0.5, 1.0, 0.4208], ["C", 0.6667, 0.3333, 0.4208], ["C", 0.8333, 0.6667, 0.4208], ["C", 0.8333, 0.1667, 0.4208], ["Si", 1.0, 0.5, 0.3794], ["Si", 0.1667, 0.8333, 0.3794], ["Si", 0.0, 0.0, 0.3794], ["Si", 0.1667, 0.3333, 0.3794], ["Si", 0.3333, 0.6667, 0.3794], ["Si", 0.3333, 0.1667, 0.3794], ["Si", 0.5, 0.5, 0.3794], ["Si", 0.6667, 0.8333, 0.3794], ["Si", 0.5, 1.0, 0.3794], ["Si", 0.6667, 0.3333, 0.3794], ["Si", 0.8333, 0.6667, 0.3794], ["Si", 0.8333, 0.1667, 0.3794], ["C", 0.1667, 0.6667, 0.3656], ["C", 0.3333, 0.0, 0.3656], ["C", 0.1667, 0.1667, 0.3656], ["C", 0.3333, 0.5, 0.3656], ["C", 0.5, 0.8333, 0.3656], ["C", 0.5, 0.3333, 0.3656], ["C", 0.6667, 0.6667, 0.3656], ["C", 0.8333, 0.0, 0.3656], ["C", 0.6667, 0.1667, 0.3656], ["C", 0.8333, 0.5, 0.3656], ["C", 0.0, 0.8333, 0.3656], ["C", 0.0, 0.3333, 0.3656], ["H", 0.1667, 0.6667, 0.3422], ["H", 0.3333, 0.0, 0.3422], ["H", 0.1667, 0.1667, 0.3422], ["H", 0.3333, 0.5, 0.3422], ["H", 0.5, 0.8333, 0.3422], ["H", 0.5, 0.3333, 0.3422], ["H", 0.6667, 0.6667, 0.3422], ["H", 0.8333, 0.0, 0.3422], ["H", 0.6667, 0.1667, 0.3422], ["H", 0.8333, 0.5, 0.3422], ["H", 0.0, 0.8333, 0.3422], ["H", 0.0, 0.3333, 0.3422], ["Si", 0.0032, 0.4984, 0.9992], ["Si", 0.166, 0.8287, 0.0012], ["Si", 0.0025, 0.9979, 0.0011], ["Si", 0.1658, 0.3289, 0.0002], ["Si", 0.3343, 0.6677, 0.9995], ["Si", 0.3345, 0.1658, 0.9997], ["Si", 0.5017, 0.5013, 0.9989], ["Si", 0.6669, 0.8347, 0.0009], ["Si", 0.5015, 0.9991, 0.9993], ["Si", 0.6661, 0.3318, 0.9989], ["Si", 0.8295, 0.6643, 0.0014], ["Si", 0.8332, 0.1669, 0.0004], ["C", 0.1669, 0.6637, 0.0141], ["C", 0.3335, 0.9979, 0.0131], ["C", 0.1679, 0.1653, 0.0142], ["C", 0.3328, 0.4984, 0.0124], ["C", 0.4999, 0.8331, 0.0139], ["C", 0.5012, 0.334, 0.0129], ["C", 0.6652, 0.6664, 0.0144], ["C", 0.8358, 0.0014, 0.0134], ["C", 0.6669, 0.1661, 0.0137], ["C", 0.8348, 0.4984, 0.0126], ["C", 0.9993, 0.8303, 0.0143], ["C", 0.0007, 0.3322, 0.0134], ["Si", 0.1666, 0.6658, 0.0552], ["Si", 0.3336, 0.9996, 0.0548], ["Si", 0.1671, 0.1666, 0.0553], ["Si", 0.3333, 0.4996, 0.0545], ["Si", 0.4996, 0.8333, 0.055], ["Si", 0.5003, 0.3337, 0.0546], ["Si", 0.6658, 0.6662, 0.0553], ["Si", 0.8338, 0.0005, 0.0551], ["Si", 0.6664, 0.1664, 0.0549], ["Si", 0.8337, 0.4994, 0.0547], ["Si", 0.9998, 0.8327, 0.0554], ["Si", 0.0001, 0.3333, 0.055], ["C", 0.1667, 0.5, 0.0688], ["C", 0.3333, 0.8333, 0.0688], ["C", 0.1667, 1.0, 0.0688], ["C", 0.3333, 0.3333, 0.0688], ["C", 0.5, 0.6667, 0.0688], ["C", 0.5, 0.1667, 0.0688], ["C", 0.6667, 0.5, 0.0688], ["C", 0.8333, 0.8333, 0.0688], ["C", 0.6667, 1.0, 0.0688], ["C", 0.8333, 0.3333, 0.0688], ["C", 0.0, 0.6667, 0.0688], ["C", 0.0, 0.1667, 0.0688], ["Si", 0.1667, 0.5, 0.1102], ["Si", 0.3333, 0.8333, 0.1102], ["Si", 0.1667, 1.0, 0.1102], ["Si", 0.3333, 0.3333, 0.1102], ["Si", 0.5, 0.6667, 0.1102], ["Si", 0.5, 0.1667, 0.1102], ["Si", 0.6667, 0.5, 0.1102], ["Si", 0.8333, 0.8333, 0.1102], ["Si", 0.6667, 1.0, 0.1102], ["Si", 0.8333, 0.3333, 0.1102], ["Si", 0.0, 0.6667, 0.1102], ["Si", 0.0, 0.1667, 0.1102], ["C", 0.1667, 0.6667, 0.124], ["C", 0.3333, 0.0, 0.124], ["C", 0.1667, 0.1667, 0.124], ["C", 0.3333, 0.5, 0.124], ["C", 0.5, 0.8333, 0.124], ["C", 0.5, 0.3333, 0.124], ["C", 0.6667, 0.6667, 0.124], ["C", 0.8333, 0.0, 0.124], ["C", 0.6667, 0.1667, 0.124], ["C", 0.8333, 0.5, 0.124], ["C", 0.0, 0.8333, 0.124], ["C", 0.0, 0.3333, 0.124], ["Si", 0.1667, 0.6667, 0.1653], ["Si", 0.3333, 0.0, 0.1653], ["Si", 0.1667, 0.1667, 0.1653], ["Si", 0.3333, 0.5, 0.1653], ["Si", 0.5, 0.8333, 0.1653], ["Si", 0.5, 0.3333, 0.1653], ["Si", 0.6667, 0.6667, 0.1653], ["Si", 0.8333, 0.0, 0.1653], ["Si", 0.6667, 0.1667, 0.1653], ["Si", 0.8333, 0.5, 0.1653], ["Si", 0.0, 0.8333, 0.1653], ["Si", 0.0, 0.3333, 0.1653], ["C", 1.0, 0.5, 0.179], ["C", 0.1667, 0.8333, 0.179], ["C", 0.0, 0.0, 0.179], ["C", 0.1667, 0.3333, 0.179], ["C", 0.3333, 0.6667, 0.179], ["C", 0.3333, 0.1667, 0.179], ["C", 0.5, 0.5, 0.179], ["C", 0.6667, 0.8333, 0.179], ["C", 0.5, 1.0, 0.179], ["C", 0.6667, 0.3333, 0.179], ["C", 0.8333, 0.6667, 0.179], ["C", 0.8333, 0.1667, 0.179], ["Si", 1.0, 0.5, 0.2204], ["Si", 0.1667, 0.8333, 0.2204], ["Si", 0.0, 0.0, 0.2204], ["Si", 0.1667, 0.3333, 0.2204], ["Si", 0.3333, 0.6667, 0.2204], ["Si", 0.3333, 0.1667, 0.2204], ["Si", 0.5, 0.5, 0.2204], ["Si", 0.6667, 0.8333, 0.2204], ["Si", 0.5, 1.0, 0.2204], ["Si", 0.6667, 0.3333, 0.2204], ["Si", 0.8333, 0.6667, 0.2204], ["Si", 0.8333, 0.1667, 0.2204], ["C", 0.1667, 0.6667, 0.2343], ["C", 0.3333, 0.0, 0.2343], ["C", 0.1667, 0.1667, 0.2343], ["C", 0.3333, 0.5, 0.2343], ["C", 0.5, 0.8333, 0.2343], ["C", 0.5, 0.3333, 0.2343], ["C", 0.6667, 0.6667, 0.2343], ["C", 0.8333, 0.0, 0.2343], ["C", 0.6667, 0.1667, 0.2343], ["C", 0.8333, 0.5, 0.2343], ["C", 0.0, 0.8333, 0.2343], ["C", 0.0, 0.3333, 0.2343], ["H", 0.1667, 0.6667, 0.2577], ["H", 0.3333, 0.0, 0.2577], ["H", 0.1667, 0.1667, 0.2577], ["H", 0.3333, 0.5, 0.2577], ["H", 0.5, 0.8333, 0.2577], ["H", 0.5, 0.3333, 0.2577], ["H", 0.6667, 0.6667, 0.2577], ["H", 0.8333, 0.0, 0.2577], ["H", 0.6667, 0.1667, 0.2577], ["H", 0.8333, 0.5, 0.2577], ["H", 0.0, 0.8333, 0.2577], ["H", 0.0, 0.3333, 0.2577], ["O", 0.4003, 0.7734, 0.7018], ["O", 0.891, 0.1749, 0.7522], ["Sn", 0.5155, 0.8135, 0.6631], ["O", 0.1315, 0.9728, 0.9161], ["Sn", 0.8871, 0.9726, 0.8893], ["O", 0.5275, 0.3841, 0.692], ["O", 0.8153, 0.7867, 0.9161], ["Hf", 0.0122, 0.6798, 0.7097], ["O", 0.6361, 0.3143, 0.6339], ["O", 0.4114, 0.1514, 0.8054], ["Sn", 0.5001, 0.8821, 0.8878], ["O", 0.6122, 0.0042, 0.687], ["O", 0.9821, 0.893, 0.865], ["O", 0.8244, 0.1886, 0.6366], ["Sn", 0.5427, 0.8351, 0.8193], ["O", 0.0942, 0.5409, 0.6933], ["O", 0.0965, 0.4366, 0.8032], ["O", 0.4259, 0.0941, 0.6789], ["O", 0.348, 0.3349, 0.779], ["Hf", 0.4071, 0.2297, 0.8495], ["Sn", 0.8169, 0.0072, 0.7805], ["O", 0.0179, 0.9913, 0.9651], ["O", 0.5761, 0.1832, 0.7348], ["O", 0.5651, 0.1039, 0.9002], ["Sn", 0.739, 0.1979, 0.8696], ["O", 0.1032, 0.904, 0.7973], ["Sn", 0.1919, 0.7972, 0.775], ["O", 0.6364, 0.3042, 0.8484], ["O", 0.7064, 0.5678, 0.8038], ["Sn", 0.6299, 0.162, 0.6585], ["O", 0.4641, 0.432, 0.8611], ["O", 0.3559, 0.6808, 0.637], ["O", 0.3172, 0.7886, 0.807], ["O", 0.8914, 0.4661, 0.7367], ["Sn", 0.4298, 0.9755, 0.7123], ["O", 0.1734, 0.488, 0.9147], ["O", 0.3353, 0.6776, 0.9639], ["Sn", 0.7968, 0.4429, 0.8202], ["O", 0.1504, 0.3827, 0.7389], ["O", 0.6798, 0.8437, 0.6347], ["Sn", 0.2108, 0.6175, 0.8337], ["O", 0.3097, 0.8201, 0.9053], ["O", 0.6714, 0.8454, 0.9655], ["O", 0.4143, 0.7266, 0.8557], ["Sn", 0.6556, 0.1682, 0.9398], ["O", 0.1709, 0.629, 0.7508], ["Hf", 0.9863, 0.3612, 0.6656], ["O", 0.51, 0.5137, 0.9629], ["O", 0.3176, 0.1708, 0.6362], ["Sn", 0.8332, 0.8136, 0.659], ["O", 0.5124, 0.9826, 0.6338], ["Sn", 0.8907, 0.7412, 0.785], ["O", 0.0981, 0.686, 0.8547], ["Sn", 0.142, 0.8565, 0.8797], ["O", 0.2129, 0.8682, 0.7021], ["O", 0.784, 0.3178, 0.684], ["O", 0.698, 0.9499, 0.9027], ["Sn", 0.1901, 0.6679, 0.9356], ["O", 0.0156, 0.7589, 0.7494], ["O", 0.833, 0.1803, 0.9636], ["Hf", 0.2049, 0.1372, 0.7909], ["O", 0.4656, 0.615, 0.7416], ["O", 0.0077, 0.146, 0.9172], ["O", 0.7978, 0.5948, 0.7009], ["Sn", 0.6293, 0.688, 0.939], ["O", 0.119, 0.0814, 0.7507], ["O", 0.493, 0.4948, 0.6357], ["O", 0.6591, 0.7582, 0.6858], ["O", 0.6676, 0.3286, 0.9631], ["Sn", 0.5135, 0.5295, 0.7782], ["O", 0.9916, 0.8525, 0.6866], ["Sn", 0.5781, 0.5772, 0.7096], ["O", 0.8299, 0.2896, 0.9111], ["O", 0.8252, 0.66, 0.635], ["O", 0.9674, 0.1966, 0.6897], ["O", 0.0092, 0.1365, 0.8], ["O", 0.899, 0.1337, 0.8627], ["O", 0.9984, 0.9876, 0.6373], ["O", 0.0212, 0.4938, 0.9624], ["Sn", 0.3503, 0.3458, 0.6626], ["O", 0.9979, 0.4976, 0.635], ["Hf", 0.197, 0.9915, 0.6678], ["O", 0.6129, 0.9886, 0.7853], ["Hf", 0.5508, 0.1353, 0.7781], ["O", 0.334, 0.1666, 0.9643], ["O", 0.1631, 0.3414, 0.6387], ["Sn", 0.1893, 0.1609, 0.9371], ["O", 0.1988, 0.45, 0.8568], ["O", 0.7977, 0.8299, 0.7618], ["O", 0.3144, 0.036, 0.8659], ["O", 0.177, 0.8569, 0.6361], ["Hf", 0.0537, 0.2681, 0.8345], ["Sn", 0.2743, 0.5765, 0.7191], ["O", 0.0329, 0.6898, 0.9137], ["O", 0.5105, 0.0054, 0.9635], ["Sn", 0.985, 0.8086, 0.9412], ["Sn", 0.3469, 0.4771, 0.8881], ["O", 0.2153, 0.2122, 0.8343], ["O", 0.4875, 0.6641, 0.9079], ["O", 0.8958, 0.3497, 0.8431], ["O", 0.7514, 0.3024, 0.7872], ["O", 0.5894, 0.0036, 0.8496], ["O", 0.8179, 0.6685, 0.9654], ["O", 0.3691, 0.5085, 0.6892], ["O", 0.6294, 0.4957, 0.7463], ["O", 0.9694, 0.6069, 0.7989], ["Sn", 0.9918, 0.3973, 0.7631], ["Sn", 0.6969, 0.3825, 0.716], ["O", 0.149, 0.3053, 0.9638], ["O", 0.3114, 0.2959, 0.9068], ["O", 0.3698, 0.958, 0.7555], ["O", 0.2143, 0.1788, 0.6894], ["Sn", 0.0762, 0.1827, 0.7213], ["Sn", 0.0031, 0.3203, 0.9352], ["O", 0.4525, 0.6333, 0.8044], ["O", 0.7503, 0.8887, 0.8177], ["O", 0.149, 0.8054, 0.9651]]}, "definitions": "The barrier for holes is the channel's valence edge less the insulator's, and that for electrons is the insulator's conduction edge less the channel's. By our own rule, the glass's valence edge passes over one filled level for every 20 anions, which in oxides usually puts it 0.2 to 0.7 eV under the highest, and with nitrogen can put it further. Its conduction edge passes over up to as many empty levels that are spread over fewer than ten atoms.", "run_times": ["r²SCAN and HSE06 on the channel's crystal (8 atoms): 8 s on 16 vCPUs (Intel Xeon).", "melt, quench and vibrations of the glass with PET-MAD, 6 runs (105 atoms): 2,421 to 2,535 s each on 4 vCPUs (AMD EPYC).", "r²SCAN relaxation of the glass in the DFT code, 6 runs (105 atoms): 154 to 639 s each on 16 vCPUs (AMD EPYC, Intel Xeon).", "levels of the glass in the DFT code, once with HSE06 and twice with dielectric-dependent PBE0, 6 runs (105 atoms): 308 to 719 s each on 16 vCPUs (AMD EPYC, Intel Xeon).", "melt and quench of the insulator on the channel with PET-MAD, 10 runs (285 atoms): 1,310 to 2,521 s each on 16 vCPUs (AMD EPYC).", "r²SCAN relaxation of the stack in the DFT code, 10 runs (381 atoms): 249 to 688 s each on 16 vCPUs (AMD EPYC, Intel Xeon)."]}